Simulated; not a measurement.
{"film": "amorphous Si₂N₂O", "guest": "La", "method": "Plane-wave PAW DFT in our DFT code, at Γ, in fixed periodic cells with one added atom of the guest. Many starts were proposed by a learned potential, and r²SCAN found every structure here, with a cutoff of 330 eV, coarse grids and a held total spin. Energies are single points at those structures, with a free spin and the program's search for lower electronic states, in r²SCAN, r²SCAN+rVV10 and PBEsol at 570 eV, and in HSE06 and DD-PBE0 at 510 eV. (The cutoffs are smooth, and the program's warnings quote their upper ends, 10% higher.) Another method may prefer another site, spin or path than r²SCAN's. DD-PBE0 is PBE0 with 1/ε∞ of exact exchange, here 0.3. A full shell with a wide gap was tested for a magnetic state only in r²SCAN. There is no spin–orbit coupling, and no thermal or zero-point term. A cell's highest filled and lowest empty Kohn–Sham levels are given where they lie at the guest, shifted for its images, which can put them outside the gap.", "cells": "The film is modelled by 6 periodic cells, with no surface, which were chosen from 32 for a low energy, a wide gap and few dangling bonds. First the learned potential PET-MAD-S 1.6 quenched 1 from the melt at a median rate of about 60 K/ps, with springs to keep hot anions from pairing; learned NEP potentials quenched 5 from the melt at a median rate of about 4 K/ps and a chosen density, with springs against gas molecules, and the learned PET-MAD-S 1.6 annealed those. r²SCAN, in an earlier build of our DFT code, then aged each by keeping whichever of over 100 local disturbances lowered it, and r²SCAN+rVV10 relaxed it to zero stress. This record uses 3 of them.", "check_against_measurements": "We found no measured energy of solution or charge level to check these against. Ten ions' bonds in silica, two silicate glasses and As₂Se₃ were a mean of 3.7% from those in X-ray absorption, and mostly too long, which missed our mark of 3%. The measured ions have compensating charges nearby, which these lack, and six are in a glass of another composition.", "known_errors": "Cells scatter by a median 0.14 eV, and in 10 trials another seed's first search moved the stablest energy by a mean of 0.15 eV (each about 6% of a typical one), and at worst by 0.65 eV. In cells four times as large, 9 energies at charge +1 moved by a mean of 0.02 eV (about 1%), 16 at +2 by 0.10 eV (2%), and 10 at higher charges by 0.25 eV (5%), and at worst by 0.53 eV. About a tenth of charged sites have a potential that is centred away from the guest, and can be further off. VASP's r²SCAN, at the same structures, differed from 21 energies of solution by a mean of 0.04 eV (1.5%). A search twice as hard found a site over 0.1 eV lower for 16 of 81 charges, and ended that much higher for 3. Real films have rarer and deeper sites, and other defects, than a few small cells do, and their density may differ.", "film_alone": {"atoms_in_a_cell": {"N": 44, "O": 22, "Si": 44}, "density_g_per_cm3": 2.84, "r²SCAN_permittivity_at_Γ_as_a_median_of_three_cells": {"static": 6.3, "optical": 3.3}, "gap_at_Γ_eV": {"r²SCAN": 3.74, "r²SCAN+rVV10": 3.68, "PBEsol": 3.19, "HSE06": 4.68, "DD-PBE0": 5.89}, "flaws_summed_over_these_cells": {"O with 3 bonds": 1, "Si with 5 bonds": 1, "N with 4 bonds": 1, "N with 2 bonds": 1}}, "definitions": "An energy of solution is that of moving one atom from its own crystal (fcc La, relaxed in each semilocal method on a dense mesh), or from the vacuum, to the lowest site found in a cell. Any electrons go to or from the middle of that method's gap. A real contact sets another Fermi level, and each eV higher adds the charge × 1 eV, so a negative energy needn't mean that the metal dissolves. A charge is the whole cell's, and needn't be the guest's oxidation state. Its images are corrected by Kumagai and Oba's scheme. Charges from 0 to +3 were tried. A learned potential relaxed over 100 starts in a cell, in its voids and its bonds, and at each charge r²SCAN relaxed the lowest few and some others. In cell 3 r²SCAN also started from low sites found there for In. The guest replaces no atom, so a slow reaction with the film could end lower. A charge has values only if r²SCAN leaves no loose electron, hole or spin in the film in at least half of the cells, though the film's own bonds may take up or give a pair of electrons. A level under 0 or over the gap lies in a band. Two of the film's atoms count as bonded up to 0.33 Å over their covalent radii's sum, unless both are Si, Ge, B or P and they share two or more N, O or C neighbours. A bond is listed as broken or made only if their distance also changes by over 0.5 Å, and a metal's contacts with metals, Si or Ge aren't listed.", "stablest_charge_at_mid-gap": {"r²SCAN": "+1", "r²SCAN+rVV10": "+1", "PBEsol": "+1", "HSE06": "+1", "DD-PBE0": "+1"}, "its_mean_energy_of_solution_eV": {"from_its_crystal": {"r²SCAN": -2.79, "r²SCAN+rVV10": -3.08, "PBEsol": -2.6}, "from_the_free_atom": {"r²SCAN": -6.71, "r²SCAN+rVV10": -7.3, "PBEsol": -7.34, "HSE06": -6.62, "DD-PBE0": -6.72}}, "references'_moments_μB": {"the_free_atom": {"r²SCAN": 3.0, "r²SCAN+rVV10": 3.0, "PBEsol": 1.0, "HSE06": 1.0, "DD-PBE0": 1.0}}, "mean_charge_levels_over_the_valence_edge_eV": {"r²SCAN": {"+3/+1": 0.64}, "r²SCAN+rVV10": {"+3/+1": 0.64}, "PBEsol": {"+3/+1": 0.49}, "HSE06": {"+3/+1": 1.31}, "DD-PBE0": {"+3/+1": 1.97}}, "methods_agree_on": {"the_stablest_charge": true, "the_sign_from_its_crystal": true, "the_sign_from_the_free_atom": true}, "by_charge": {"+1": {"mean_from_its_crystal_eV": {"r²SCAN": -2.79, "r²SCAN+rVV10": -3.08, "PBEsol": -2.6}, "mean_from_the_free_atom_eV": {"r²SCAN": -6.71, "r²SCAN+rVV10": -7.3, "PBEsol": -7.34, "HSE06": -6.62, "DD-PBE0": -6.72}, "r²SCAN_lowest_sites": {"cell 1": {"from_its_crystal_eV": -1.97, "charge_correction_in_that_eV": 0.39, "film's_bonds_changed": {"broken": {"Si–O": 2}, "made": {"Si–Si": 1}}, "neighbours_Å": "O 2.18, O 2.19, O 2.70, O 2.73, N 2.75, N 2.92, O 2.93, N 3.10", "cell's_moment_μB": 0, "atoms_within_3.6_Å_of_the_guest_xyz": "O 1.10 1.13 1.50; O -1.16 1.82 0.35; O 0.97 -1.86 -1.69; O -0.41 -2.17 1.62; N -2.68 -0.18 0.61; N -1.69 -2.25 -0.80; O 0.49 2.57 -1.32; N -2.25 -0.07 -2.14; Si -2.70 1.56 0.56; Si -2.96 -1.02 -0.92; Si 0.42 2.29 2.39; Si -0.47 -2.55 -2.18; Si -1.66 -3.01 0.87"}, "cell 2": {"from_its_crystal_eV": -4.15, "charge_correction_in_that_eV": 0.44, "film's_bonds_changed": {"broken": {"Si–N": 1, "Si–O": 3}, "made": {"Si–N": 1, "Si–Si": 1}}, "neighbours_Å": "O 2.19, O 2.33, N 2.41, N 2.78, O 2.86, N 2.94, N 3.17, N 3.21, O 3.25", "cell's_moment_μB": 0, "atoms_within_3.6_Å_of_the_guest_xyz": "O -0.39 -1.59 1.45; O -0.30 -0.36 -2.28; N 1.77 -1.52 -0.60; N -1.46 2.35 -0.33; O 1.78 2.16 0.59; N 2.12 1.03 -1.76; N -0.06 2.20 2.29; Si 2.55 -0.69 -1.78; N -3.01 -0.05 -1.14; O 2.43 -0.98 1.92; Si -1.25 2.97 1.29; Si 2.83 -1.93 0.64; Si -2.99 1.63 -0.81; Si 0.26 -1.45 -3.27"}, "cell 3": {"charge_correction_in_that_eV": 0.35, "film's_bonds_changed": {"broken": {"Si–N": 6, "Si–O": 2}, "made": {"Si–N": 5, "Si–O": 1, "Si–Si": 1}}, "neighbours_Å": "O 2.18, N 2.25, O 2.45, O 2.53, N 2.73, O 2.77, N 2.90", "cell's_moment_μB": 0, "highest_filled_level": {"over_the_film's_valence_edge_eV": -1.45, "share_on_the_guest": 0.02}, "lowest_empty_level": {"over_the_film's_valence_edge_eV": 2.55, "share_on_the_guest": 0.41}}}}, "+2": {"mean_from_its_crystal_eV": {"r²SCAN": -0.77, "r²SCAN+rVV10": -1.11, "PBEsol": -0.69}, "mean_from_the_free_atom_eV": {"r²SCAN": -4.69, "r²SCAN+rVV10": -5.32, "PBEsol": -5.44, "HSE06": -4.67, "DD-PBE0": -4.77}, "r²SCAN_lowest_sites": {"cell 1": {"from_its_crystal_eV": -1.27, "charge_correction_in_that_eV": 1.28, "film's_bonds_changed": {"broken": {"Si–O": 1}}, "neighbours_Å": "O 2.10, O 2.53, O 2.62, N 2.80, N 2.80, N 2.84, O 3.02", "guest's_Bader_charge_e": 2.16, "cell's_moment_μB": 1.0, "guest's_Hirshfeld_moment_μB": 0.14, "highest_filled_level": {"over_the_film's_valence_edge_eV": 0.02, "share_on_the_guest": 0.08}, "lowest_empty_level": {"over_the_film's_valence_edge_eV": 1.98, "share_on_the_guest": 0.25}, "atoms_within_3.6_Å_of_the_guest_xyz": "O 0.75 1.13 1.60; O 1.00 -1.95 -1.25; O 0.30 2.46 -0.83; N -2.59 -0.21 1.04; N -2.22 -0.11 -1.70; N -1.65 -2.28 -0.38; O -0.35 -2.21 2.03; Si -2.94 -1.07 -0.49; Si -0.45 -2.63 -1.76; Si -2.63 1.52 1.06; Si 0.29 2.29 2.61; Si 1.16 3.36 0.30"}, "cell 2": {"from_its_crystal_eV": -1.64, "charge_correction_in_that_eV": 1.32, "film's_bonds_changed": {"broken": {"Si–N": 1, "Si–O": 3}, "made": {"Si–N": 1, "Si–Si": 1}}, "neighbours_Å": "O 2.19, O 2.30, N 2.52, N 2.73, O 2.81, N 2.93, N 3.13, N 3.24, O 3.32", "guest's_Bader_charge_e": 2.21, "cell's_moment_μB": 1.0, "guest's_Hirshfeld_moment_μB": 0.02}, "cell 3": {"from_its_crystal_eV": 0.62, "charge_correction_in_that_eV": 1.22, "film's_bonds_changed": {"broken": {"Si–N": 2}, "made": {"Si–N": 2}}, "neighbours_Å": "N 2.46, N 2.46, N 2.48, N 2.62, N 2.69, Si 2.96, N 2.99, N 3.29", "guest's_Bader_charge_e": 1.94, "cell's_moment_μB": 1.0, "guest's_Hirshfeld_moment_μB": 0.28, "highest_filled_level": {"over_the_film's_valence_edge_eV": -0.68, "share_on_the_guest": 0.2}, "lowest_empty_level": {"over_the_film's_valence_edge_eV": 1.24, "share_on_the_guest": 0.29}, "atoms_within_3.6_Å_of_the_guest_xyz": "N 1.26 -0.57 -2.03; N 0.95 2.20 -0.56; N -0.85 1.24 1.98; N 0.61 -1.17 2.26; N -2.57 0.74 -0.33; Si 1.60 -2.28 0.98; N 2.80 -0.96 0.42; Si -2.47 1.19 1.42; Si -0.06 0.15 3.15; Si 2.89 -0.52 -1.29; N -0.87 1.55 -2.78; Si -2.18 1.99 -1.56; Si 0.50 0.48 -3.28; Si 2.61 2.22 -0.29; O 2.75 1.71 1.31; Si 0.10 3.58 -0.10"}}}, "+3": {"mean_from_its_crystal_eV": {"r²SCAN": -0.32, "r²SCAN+rVV10": -0.68, "PBEsol": -0.4}, "mean_from_the_free_atom_eV": {"r²SCAN": -4.25, "r²SCAN+rVV10": -4.89, "PBEsol": -5.14, "HSE06": -4.56, "DD-PBE0": -4.76}, "r²SCAN_lowest_sites": {"cell 1": {"from_its_crystal_eV": -0.71, "charge_correction_in_that_eV": 2.42, "film's_bonds_changed": {"broken": {"Si–N": 1}, "made": {"Si–O": 1}}, "neighbours_Å": "N 2.35, O 2.53, O 2.60, O 2.61, N 2.76, N 2.84, O 2.85, O 2.89, N 3.00, N 3.19", "guest's_Bader_charge_e": 2.17, "cell's_moment_μB": 0, "highest_filled_level": {"over_the_film's_valence_edge_eV": -1.45, "share_on_the_guest": 0.02}, "lowest_empty_level": {"over_the_film's_valence_edge_eV": 2.11, "share_on_the_guest": 0.8}}, "cell 2": {"from_its_crystal_eV": -1.38, "charge_correction_in_that_eV": 2.64, "film's_bonds_changed": {"broken": {"Si–O": 1}}, "neighbours_Å": "O 2.15, O 2.50, N 2.57, O 2.59, N 2.96, N 3.05, N 3.10, N 3.38", "guest's_Bader_charge_e": 2.23, "cell's_moment_μB": 0, "lowest_empty_level": {"over_the_film's_valence_edge_eV": 1.54, "share_on_the_guest": 0.87}, "atoms_within_3.6_Å_of_the_guest_xyz": "O -0.01 -0.70 -2.04; O 0.28 -2.22 1.12; N -1.52 2.06 -0.16; O 1.71 1.78 0.77; N 2.20 1.00 -1.70; N 2.67 -1.44 -0.34; N -0.14 1.92 2.43; Si 2.01 -2.29 1.01; Si 2.65 -0.74 -1.92; Si -1.34 2.71 1.47; N -3.20 -0.31 -1.04; O 2.34 -1.23 2.17; Si -3.09 1.35 -0.65; Si 2.85 1.97 -0.40"}, "cell 3": {"from_its_crystal_eV": 1.12, "charge_correction_in_that_eV": 2.39, "film's_bonds_changed": {"broken": {"Si–N": 1}, "made": {"Si–N": 1}}, "neighbours_Å": "N 2.35, O 2.43, O 2.45, O 2.52, N 2.60, N 2.74, O 2.88, N 2.90", "guest's_Bader_charge_e": 2.11, "cell's_moment_μB": 0, "lowest_empty_level": {"over_the_film's_valence_edge_eV": 1.43, "share_on_the_guest": 0.79}, "atoms_within_3.6_Å_of_the_guest_xyz": "N 1.89 1.34 -0.38; O 2.03 -1.02 0.86; O -0.43 0.33 -2.39; O -2.34 0.65 -0.68; N -1.70 0.93 1.73; N 0.22 -2.71 -0.31; O -0.13 2.88 -0.01; N 0.95 1.76 2.10; Si 1.39 2.59 0.62; Si 2.97 0.36 0.45; Si -2.03 0.74 -2.31; Si 1.71 -2.64 0.66; Si -1.97 -0.52 2.61; Si -2.97 1.42 0.62; Si -0.62 1.96 2.66; N 1.56 -1.41 -2.66; N -0.53 -1.24 3.20; O -2.80 -1.50 1.55; Si 0.69 -0.14 -3.52"}}}}, "charges_with_no_value": {"0": "In r²SCAN an electron lies in the film, away from the guest, in most or all of the cells."}, "doubts": ["Some of these results are doubtful; see the notes after them."], "notes_on_the_results": {"doubts": ["At charge +1 in cell 2, the guest binds to or undoes a flaw of the cell's own (O with 3 bonds, Si with 5 bonds), which may hold some of the charge, and may be rarer in a real film.", "At charge +1 in cell 2, the film ends 0.26 eV lower in r²SCAN once the guest is taken out again, and that gain isn't counted.", "At charge +1 in cell 3, the guest binds to or undoes a flaw of the cell's own (N with 2 bonds, N with 4 bonds), which may hold some of the charge, and may be rarer in a real film.", "At charge +2 in cell 2, in r²SCAN, r²SCAN+rVV10, PBEsol, HSE06 and DD-PBE0, a hole lies in the film, or in a new bond between its anions.", "At charge +2 in cell 2, the guest binds to or undoes a flaw of the cell's own (O with 3 bonds, Si with 5 bonds), which may hold some of the charge, and may be rarer in a real film.", "At charge +2 in cell 2, the film ends 0.26 eV lower in r²SCAN once the guest is taken out again, and that gain isn't counted.", "At charge +2 in cell 3, the guest binds to or undoes a flaw of the cell's own (N with 2 bonds), which may hold some of the charge, and may be rarer in a real film.", "At charge +2, the cells' sites rank quite differently in PBEsol than in r²SCAN, so the mean there is probably too high, and its levels unsure.", "At charge +3 in cell 2, the guest binds to or undoes a flaw of the cell's own (Si with 5 bonds), which may hold some of the charge, and may be rarer in a real film.", "At charge +3 in cell 3, the guest binds to or undoes a flaw of the cell's own (N with 2 bonds), which may hold some of the charge, and may be rarer in a real film."]}, "run_times": ["the guest's starting places, by geometry alone, 3 runs: 11 to 12 s each on 4 vCPUs (AMD EPYC).", "relaxations with a learned potential, and not DFT, 24 runs (111 atoms): 5 to 34 s each on one shared H100.", "relaxations at each charge, in r²SCAN at the searches' cutoff, in our DFT code, 3 runs (111 atoms): 63 to 108 s each on one H200.", "single points in r²SCAN, then r²SCAN+rVV10, then PBEsol, with the search for lower states, in our DFT code, 12 runs (110 to 111 atoms): 54 to 773 s each on 8 vCPUs (AMD EPYC, AMD EPYC 9755, Intel Xeon).", "single points in HSE06, then DD-PBE0, with the search for lower states, in our DFT code, 3 runs (110 atoms): 12 to 15 s each on one H200.", "relaxations of the film with the guest taken out, in r²SCAN at the searches' cutoff, in our DFT code, 3 runs (110 atoms): 554 to 1,118 s each on 4 vCPUs (Intel Xeon).", "single points in r²SCAN, with the search for lower states, in our DFT code, 3 runs (110 atoms): 88 to 185 s each on 8 vCPUs (AMD EPYC, Intel Xeon).", "single points in HSE06, then DD-PBE0, with the search for lower states, in our DFT code, 7 runs (111 atoms): 26 to 53 s each on one H100.", "relaxations at each charge, in r²SCAN at the searches' cutoff, in our DFT code, 5 runs (111 atoms): 63 to 642 s each on 4 vCPUs (AMD EPYC 9755, Intel Xeon).", "single points in HSE06, then DD-PBE0, with the search for lower states, in our DFT code, 2 runs (111 atoms): 140 to 372 s each on 16 vCPUs (AMD EPYC).", "the free atom in r²SCAN, in our DFT code (1 atoms): 119 s on 8 vCPUs (AMD EPYC).", "the free atom in r²SCAN+rVV10, in our DFT code (1 atoms): 150 s on 8 vCPUs (AMD EPYC).", "the free atom in PBEsol, in our DFT code (1 atoms): 238 s on 8 vCPUs (AMD EPYC).", "the free atom in HSE06, in our DFT code (1 atoms): 66 s on 8 vCPUs (AMD EPYC).", "the free atom in DD-PBE0, in our DFT code (1 atoms): 116 s on 8 vCPUs (AMD EPYC).", "the guest's own crystal, relaxed in r²SCAN, in our DFT code (1 atoms): 37 s on 8 vCPUs (AMD EPYC).", "the guest's own crystal, relaxed in r²SCAN+rVV10, in our DFT code (1 atoms): 22 s on 8 vCPUs (AMD EPYC).", "the guest's own crystal, relaxed in PBEsol, in our DFT code (1 atoms): 11 s on 8 vCPUs (AMD EPYC)."]}